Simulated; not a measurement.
{"formula": "Ta8Al7", "space_group": "P4_2/mnm", "property": "electric field gradients and quadrupole couplings", "method": {"name": "r²SCAN", "program": "dft", "known_error": "In our tests on 74 crystals, 83 quadrupole couplings of various elements lay typically 10% from the measured ones, and within 25% four times in five, though small ones can be far off."}, "notes": ["The gradients are for atoms at rest. Vzz is the tensor's principal value of largest size. A coupling is the size of eQVzz/h, for the isotope's tabulated quadrupole moment Q (Stone, IAEA, INDC(NDS)-0833, 2021). A site's number counts its element's sites in the structure's order.", "Spin–orbit coupling is left out, which can move the gradients at and beside Ta. In our tests it moved some heavy elements' by next to nothing, and Bi's in Bi₂Se₃ by over half."], "caution": "Some of these results are doubtful; see the notes after them.", "structure": {"cell": {"a": 9.799, "c": 5.278}, "sites": [["Ta", "8i", 0.1309, 0.4627, 0], ["Ta", "8j", 0.1806, 0.1806, 0.2485], ["Al", "2a", 0, 0, 0], ["Al", "4f", 0.4013, 0.4013, 0], ["Al", "8i", 0.0668, 0.7336, 0]], "relaxed_in": "r²SCAN", "starting_structure": "a calculated one from the Open Quantum Materials Database"}, "values": {"sites": {"Ta1": {"Vzz_1e21_V_per_m2": -5.93, "asymmetry": 0.72, "isotope": "181Ta", "quadrupole_coupling_size_MHz": 455, "highest_NQR_line_MHz": 92.0}, "Ta2": {"Vzz_1e21_V_per_m2": 27.3, "asymmetry": 0.8, "isotope": "181Ta", "quadrupole_coupling_size_MHz": 2092, "highest_NQR_line_MHz": 417}, "Al1": {"Vzz_1e21_V_per_m2": -3.14, "asymmetry": 0.19, "Vzz_axis": "at right angles to c", "isotope": "27Al", "quadrupole_coupling_size_MHz": 11.1, "highest_NQR_line_MHz": 3.31}, "Al2": {"Vzz_1e21_V_per_m2": -2.53, "asymmetry": 0.95, "Vzz_axis": "at right angles to c", "isotope": "27Al", "quadrupole_coupling_size_MHz": 8.96, "highest_NQR_line_MHz": 2.39}, "Al3": {"Vzz_1e21_V_per_m2": -1.04, "asymmetry": 0.53, "Vzz_axis": "at right angles to c", "isotope": "27Al", "quadrupole_coupling_size_MHz": 3.7, "highest_NQR_line_MHz": 1.06}}}, "ground_state": {"method": "r²SCAN", "program": "dft", "energy_above_hull_meV_per_atom": 82, "magnetic_order": "none"}, "notes_on_the_results": {"notes": ["By Löwdin's projections, Al1's p orbital along the axis of Vzz holds 0.86 electrons, and the two across it 0.71 each on average; Al2's p orbital along the axis of Vzz holds 0.86 electrons, and the two across it 0.69 each on average; Al3's p orbital along the axis of Vzz holds 0.87 electrons, and the two across it 0.80 each on average. These counts move charge from anions to cations, so they compare only between sites with like neighbours, and to about 0.03 electron. In our tests an imbalance of under 0.2 electron followed the gradient poorly.", "At Ta1 and Ta2, a coarser mesh of k-points may change the gradient by up to a quarter, or by 0.04 × 10²¹ V/m² where it is small.", "Where the asymmetry is near 1, Vzz's sign and axis say little."]}, "run_times": {"this_property": ["r²SCAN single point with electric field gradients, 2 runs (30 atoms): 15 s (108 k-points) and 21 s (192 k-points) on 16 vCPUs (Intel Xeon).", "r²SCAN single point (30 atoms, 180 k-points): 37 s on 16 vCPUs (Intel Xeon).", "Together these used 19 vCPU-minutes."]}}